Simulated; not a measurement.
{"formula": "Ru2B3", "space_group": "P6_3/mmc", "property": "dilute substitutional solute", "of": {"solute": "Nb", "on_the_site_of": "Ru"}, "method": {"name": "r²SCAN supercell, relaxed in a fixed cell and corrected for its strain", "program": "dft", "known_error": "In pure non-magnetic metals, plain r²SCAN missed 22 measured heats of solution by 0.13 eV on average and up to 0.5, 32 changes of volume by 0.6 Å³ and up to 3.8, with transition metals' the worst, and 18 bindings with a vacancy by 0.07 eV and up to 0.2, and all three heats at saturation were 0.3 to 0.7 eV too high; no compound was checked."}, "notes": ["One atom of Nb took the place of one of Ru in a supercell of 90 atoms that repeats every 8.7 Å, and the atoms were relaxed in the fixed cell.", "No site between the atoms was calculated. Each relaxation kept its starting symmetry, so a lower form with less would have been missed. Zero-point motion and the entropy of vibrations are left out."], "structure": {"cell": {"a": 2.91, "c": 12.758}, "sites": [["Ru", "4f", "1/3", "2/3", 0.6399], ["B", "2c", "1/3", "2/3", 0.25], ["B", "4f", "1/3", "2/3", 0.0309]], "relaxed_in": "r²SCAN", "starting_structure": "a measured one from the Crystallography Open Database"}, "values": {"replaces": "Ru", "heat_of_solution_from_its_element_eV": -0.44, "chemical_potential_of_the_replaced_atom_for_that_heat_from_its_element_eV": -0.76, "heat_of_solution_at_saturation_eV": 1.55, "change_of_volume_Å3_per_solute_atom": 4.4}, "ground_state": {"method": "r²SCAN", "program": "dft", "energy_above_hull_meV_per_atom": 0, "magnetic_order": "none"}, "notes_on_the_results": {"notes": ["Its heat of solution on Ru is −0.44 eV, counted from bcc Nb (space group Im-3m), so dissolving it gives off heat. That is for the growth of the host that favours the solute most, with a chemical potential, counted from the element at 0 K, of −0.76 eV for Ru, in equilibrium with solid RuB₂ from the Materials Project. At saturation the heat on Ru is 1.55 eV, with chemical potentials, counted from the elements at 0 K, of −1.58 eV for Nb and −0.35 eV for Ru, in equilibrium with solid RuB (structure by analogy) and solid Nb₅B₁₂ from our own calculations. That heat depends on how stable solid RuB and solid Nb₅B₁₂ really are, for which only a predicted structure was used. The higher that is, the less dissolves there. The other elements' sites weren't calculated, and may be cheaper.", "Relaxing moves the nearest atoms: 7 B by between 0.04 Å inwards and 0.10 Å outwards. By the cell's stress and the host's bulk modulus, each atom of Nb would swell the crystal by 4.4 Å³, or 48% of a mean atom's volume. For the fixed cell's strain, 0.02 eV has been taken off its energy there. The Nb has next to no moment."]}, "run_times": {"this_property": ["Choice of a supercell: 2 s on 16 vCPUs (AMD EPYC).", "r²SCAN single point, 3 runs (10 atoms, 2,205 k-points): 12 to 17 s each on 4 vCPUs (AMD EPYC), summing to 42 s.", "r²SCAN single point, 2 runs (90 atoms): 80 s (3×3×3 k-mesh, spin-polarised) and 2.9 min (245 k-points) on 16 vCPUs (AMD EPYC).", "r²SCAN relaxation in a fixed cell, 2 runs (90 atoms, 3×3×3 k-mesh): 57 s (5 steps) and 96 s (6 steps) on 16 vCPUs (AMD EPYC).", "Together these used 1.9 vCPU-hours.", "Its runs, timed or not, include those on the perfect crystal, but not any shared ones behind its elements' energies and its competing phases."]}}